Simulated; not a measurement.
{"formula": "Co2FeSnO6", "space_group": "R3", "property": "Bader charges", "method": {"name": "r²SCAN+U (U = 2.3 eV on Co and 2.5 eV on Fe), with Bader's analysis of the density", "program": "our DFT code", "known_error": "In our tests on over 100 crystals, our DFT code's and VASP's mean charges of an element differed by 0.01 e in the median, and by about 0.3 e at most, in perchlorates, where our DFT code's match a calculation with all the electrons."}, "notes": ["Sites are numbered by element in the order of the structure's list, and are given only where an element's atoms differ by 0.05 e or more.", "A Bader charge is not an oxidation state: in a salt it's usually smaller, and in an alloy it also counts how the atoms share the space.", "Our own script averages the atoms' charges, and gives any maximum of the density on a bond between two like atoms of a non-metal or metalloid to those atoms.", "The values leave out spin–orbit coupling.", "The remaining notes are on the crystal's structure and ground state.", "In our tests on oxides, the gap in r²SCAN with a U missed measured ones by 0.5 eV on average, and was about as often too wide as too narrow.", "r²SCAN+U can choose the wrong magnetic order, or give one to a crystal that really has none."], "structure": {"cell": {"a": 5.094, "c": 13.772}, "sites": [["Co", "3a", 0, 0, 0], ["Co", "3a", 0, 0, 0.4843], ["Fe", "3a", 0, 0, 0.6951], ["Sn", "3a", 0, 0, 0.2019], ["O", "9b", 0.0125, 0.3677, 0.2622], ["O", "9b", 0.0435, 0.6731, 0.7565]], "relaxed_in": "r²SCAN+U (U = 2.3 eV on Co and 2.5 eV on Fe)", "starting_structure": "a calculated one from the Alexandria database"}, "values": {"mean_charges_e": {"Co": 1.47, "Fe": 1.95, "Sn": 2.53, "O": -1.24}, "charges_of_unlike_sites_e": {"Co1": 1.53, "Co2": 1.4}, "mean_basin_volumes_Å3": {"Co": 8.2, "Fe": 7.7, "Sn": 10.2, "O": 11.5}}, "ground_state": {"method": "r²SCAN+U", "program": "our DFT code", "energy_above_hull_meV_per_atom": 84, "magnetic_order": "ferrimagnetic"}, "run_times": {"this_property": ["Our DFT code, r²SCAN+U single point with Bader charges (10 atoms, 432 k-points, spin-polarised): 37 s on 16 vCPUs (AMD EPYC)."]}}